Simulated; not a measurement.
{"material": "amorphous Ca₀.₆Ti₀.₄O₁.₄ on 4H-SiC", "family": "amorphous insulators on GaN and silicon carbide", "design": {"channel": "4H-SiC", "host": "Ca", "guest": "Ti", "share": 0.4, "nitrogen": 0}, "what": "one periodic stack of amorphous Ca₀.₆Ti₀.₄O₁.₄ and 4H-SiC(0001), with two interfaces", "formula": "Ca25Ti17C120H24O71Si120", "method": "Quenched from the melt with the learned potential PET-MAD, and partly relaxed in r²SCAN with the channel's inner planes held. The barriers use this stack's line-up, HSE06 edges for the channel, and dielectric-dependent PBE0 edges for the vibrating glass. The channel is two mirrored halves, whose backs are capped with hydrogen and face each other across a gap.", "check_against_measurements": {"summary": "Barriers for holes were compared with 18 photoemission values from three groups, mostly of simple oxides on GaN. A change of insulator within one group's values was 0.63 eV off, against 1.03 eV for predicting no change, but among the metal oxides alone it was hardly better than predicting no change. Barriers for electrons failed the same check (1.6 eV off, no better than no change), and oxynitrides, the interface's own dipole and the other properties are unchecked.", "properties": {"barrier for holes": {"bar": "missed, with an error in a change of 0.63 eV, where 0.5 was allowed and predicting no change gives 1.03", "least_change_taken_as_resolved": "0.65 eV"}}, "failed": {"barrier for electrons": "an error in a change of 1.63 eV, against a bar of 0.50 and 1.60 for predicting no change"}}, "known_limit": "Against 12 measured cases on GaN and SiC, ten of this method's conduction edges were within about 0.8 eV, as often high as low. MgO's was about 3 eV too low, and that of an oxide of Al and Ti 1.5 eV too high. So a change in the barrier for electrons between insulators was no better than predicting none.", "caveats": ["By our own rule, a cell is partly crystallised if its cations' strongest Bragg peak is over half a perfect crystal's. Glassy ones have 0.15 to 0.4 of it, and some lie between.", "The hybrid's gaps of these glasses can miss those of real films by about 2 eV either way. Silica's is 9.9 eV against a measured 8.9 (Afanas'ev and Stesmans, 2000), and MgO's barriers on GaN are 2.3 eV for holes and 0.1 for electrons, against a measured 1.2 and 2.8 (Supardan and colleagues, 2019)."], "quench_ps": 13.8, "partly_crystallised": false, "strongest_bragg_peak_of_the_cations": 0.211, "barriers_ev": {"electrons": 0.262, "holes": 2.56}, "r2scan_gap_at_one_k_point_ev": 1.778, "largest_force_left_ev_angstrom": 0.049, "structure_from_learned_potential": {"lattice_angstrom": [[9.228, 5.328, 0.0], [-9.228, 5.328, 0.0], [0.0, 0.0, 46.253]], "sites_fractional": [["Si", 0.0036, 0.5056, 0.5946], ["Si", 0.1662, 0.8367, 0.5938], ["Si", 0.9962, 0.0021, 0.5928], ["Si", 0.1638, 0.3363, 0.5946], ["Si", 0.3346, 0.6686, 0.5938], ["Si", 0.3321, 0.1668, 0.5942], ["Si", 0.4977, 0.4983, 0.5923], ["Si", 0.6645, 0.8313, 0.5929], ["Si", 0.5024, 0.9971, 0.5938], ["Si", 0.6683, 0.3351, 0.592], ["Si", 0.831, 0.6651, 0.5904], ["Si", 0.8354, 0.1712, 0.5928], ["C", 0.1682, 0.6703, 0.5795], ["C", 0.3346, 0.0014, 0.5798], ["C", 0.1659, 0.1685, 0.5797], ["C", 0.3329, 0.5004, 0.5796], ["C", 0.4999, 0.832, 0.5785], ["C", 0.4996, 0.3333, 0.5791], ["C", 0.6639, 0.6647, 0.5784], ["C", 0.8304, 0.0005, 0.5788], ["C", 0.6665, 0.1682, 0.5791], ["C", 0.8352, 0.5003, 0.5787], ["C", 0.9985, 0.8349, 0.579], ["C", 0.001, 0.3383, 0.579], ["Si", 0.1672, 0.6673, 0.5389], ["Si", 0.3335, 0.0001, 0.539], ["Si", 0.1665, 0.1672, 0.5389], ["Si", 0.3329, 0.4999, 0.5387], ["Si", 0.4997, 0.8331, 0.5384], ["Si", 0.4994, 0.3328, 0.5383], ["Si", 0.6662, 0.6663, 0.5379], ["Si", 0.8327, 0.0003, 0.5384], ["Si", 0.6665, 0.1667, 0.5385], ["Si", 0.8341, 0.5, 0.5381], ["Si", 0.9997, 0.8334, 0.5382], ["Si", 0.0005, 0.3345, 0.5387], ["C", 0.1667, 0.5, 0.5246], ["C", 0.3333, 0.8333, 0.5246], ["C", 0.1667, 1.0, 0.5246], ["C", 0.3333, 0.3333, 0.5246], ["C", 0.5, 0.6667, 0.5246], ["C", 0.5, 0.1667, 0.5246], ["C", 0.6667, 0.5, 0.5246], ["C", 0.8333, 0.8333, 0.5246], ["C", 0.6667, 1.0, 0.5246], ["C", 0.8333, 0.3333, 0.5246], ["C", 0.0, 0.6667, 0.5246], ["C", 0.0, 0.1667, 0.5246], ["Si", 0.1667, 0.5, 0.4836], ["Si", 0.3333, 0.8333, 0.4836], ["Si", 0.1667, 1.0, 0.4836], ["Si", 0.3333, 0.3333, 0.4836], ["Si", 0.5, 0.6667, 0.4836], ["Si", 0.5, 0.1667, 0.4836], ["Si", 0.6667, 0.5, 0.4836], ["Si", 0.8333, 0.8333, 0.4836], ["Si", 0.6667, 1.0, 0.4836], ["Si", 0.8333, 0.3333, 0.4836], ["Si", 0.0, 0.6667, 0.4836], ["Si", 0.0, 0.1667, 0.4836], ["C", 0.1667, 0.6667, 0.47], ["C", 0.3333, 0.0, 0.47], ["C", 0.1667, 0.1667, 0.47], ["C", 0.3333, 0.5, 0.47], ["C", 0.5, 0.8333, 0.47], ["C", 0.5, 0.3333, 0.47], ["C", 0.6667, 0.6667, 0.47], ["C", 0.8333, 0.0, 0.47], ["C", 0.6667, 0.1667, 0.47], ["C", 0.8333, 0.5, 0.47], ["C", 0.0, 0.8333, 0.47], ["C", 0.0, 0.3333, 0.47], ["Si", 0.1667, 0.6667, 0.4292], ["Si", 0.3333, 0.0, 0.4292], ["Si", 0.1667, 0.1667, 0.4292], ["Si", 0.3333, 0.5, 0.4292], ["Si", 0.5, 0.8333, 0.4292], ["Si", 0.5, 0.3333, 0.4292], ["Si", 0.6667, 0.6667, 0.4292], ["Si", 0.8333, 0.0, 0.4292], ["Si", 0.6667, 0.1667, 0.4292], ["Si", 0.8333, 0.5, 0.4292], ["Si", 0.0, 0.8333, 0.4292], ["Si", 0.0, 0.3333, 0.4292], ["C", 1.0, 0.5, 0.4157], ["C", 0.1667, 0.8333, 0.4157], ["C", 0.0, 0.0, 0.4157], ["C", 0.1667, 0.3333, 0.4157], ["C", 0.3333, 0.6667, 0.4157], ["C", 0.3333, 0.1667, 0.4157], ["C", 0.5, 0.5, 0.4157], ["C", 0.6667, 0.8333, 0.4157], ["C", 0.5, 1.0, 0.4157], ["C", 0.6667, 0.3333, 0.4157], ["C", 0.8333, 0.6667, 0.4157], ["C", 0.8333, 0.1667, 0.4157], ["Si", 1.0, 0.5, 0.3747], ["Si", 0.1667, 0.8333, 0.3747], ["Si", 0.0, 0.0, 0.3747], ["Si", 0.1667, 0.3333, 0.3747], ["Si", 0.3333, 0.6667, 0.3747], ["Si", 0.3333, 0.1667, 0.3747], ["Si", 0.5, 0.5, 0.3747], ["Si", 0.6667, 0.8333, 0.3747], ["Si", 0.5, 1.0, 0.3747], ["Si", 0.6667, 0.3333, 0.3747], ["Si", 0.8333, 0.6667, 0.3747], ["Si", 0.8333, 0.1667, 0.3747], ["C", 0.1667, 0.6667, 0.3611], ["C", 0.3333, 0.0, 0.3611], ["C", 0.1667, 0.1667, 0.3611], ["C", 0.3333, 0.5, 0.3611], ["C", 0.5, 0.8333, 0.3611], ["C", 0.5, 0.3333, 0.3611], ["C", 0.6667, 0.6667, 0.3611], ["C", 0.8333, 0.0, 0.3611], ["C", 0.6667, 0.1667, 0.3611], ["C", 0.8333, 0.5, 0.3611], ["C", 0.0, 0.8333, 0.3611], ["C", 0.0, 0.3333, 0.3611], ["H", 0.1667, 0.6667, 0.338], ["H", 0.3333, 0.0, 0.338], ["H", 0.1667, 0.1667, 0.338], ["H", 0.3333, 0.5, 0.338], ["H", 0.5, 0.8333, 0.338], ["H", 0.5, 0.3333, 0.338], ["H", 0.6667, 0.6667, 0.338], ["H", 0.8333, 0.0, 0.338], ["H", 0.6667, 0.1667, 0.338], ["H", 0.8333, 0.5, 0.338], ["H", 0.0, 0.8333, 0.338], ["H", 0.0, 0.3333, 0.338], ["Si", 0.0004, 0.507, 0.9995], ["Si", 0.1701, 0.8375, 0.0004], ["Si", 0.005, 0.0045, 0.0013], ["Si", 0.1717, 0.336, 0.0003], ["Si", 0.3285, 0.6693, 0.0004], ["Si", 0.3365, 0.1691, 0.001], ["Si", 0.5021, 0.5019, 0.997], ["Si", 0.6549, 0.8267, 0.9992], ["Si", 0.5016, 0.0034, 0.0007], ["Si", 0.6683, 0.3331, 0.9994], ["Si", 0.833, 0.6774, 0.9984], ["Si", 0.8317, 0.166, 0.9993], ["C", 0.1639, 0.6691, 0.0145], ["C", 0.3354, 0.0027, 0.0142], ["C", 0.1698, 0.17, 0.0146], ["C", 0.3355, 0.5035, 0.0129], ["C", 0.4962, 0.8353, 0.0141], ["C", 0.5027, 0.3358, 0.0127], ["C", 0.6645, 0.6673, 0.0135], ["C", 0.8314, 0.9981, 0.0121], ["C", 0.6688, 0.1682, 0.014], ["C", 0.8325, 0.5048, 0.0122], ["C", 0.0032, 0.8376, 0.0135], ["C", 0.0006, 0.3358, 0.0119], ["Si", 0.1659, 0.6669, 0.0547], ["Si", 0.3337, 0.0003, 0.0547], ["Si", 0.1674, 0.1673, 0.0549], ["Si", 0.3343, 0.5008, 0.0539], ["Si", 0.4993, 0.8335, 0.0545], ["Si", 0.5009, 0.3344, 0.0539], ["Si", 0.6659, 0.6663, 0.0539], ["Si", 0.8326, 0.9992, 0.0539], ["Si", 0.6671, 0.167, 0.0545], ["Si", 0.8329, 0.5011, 0.0537], ["Si", 0.0003, 0.8337, 0.0544], ["Si", 0.0, 0.334, 0.0538], ["C", 0.1667, 0.5, 0.0679], ["C", 0.3333, 0.8333, 0.0679], ["C", 0.1667, 1.0, 0.0679], ["C", 0.3333, 0.3333, 0.0679], ["C", 0.5, 0.6667, 0.0679], ["C", 0.5, 0.1667, 0.0679], ["C", 0.6667, 0.5, 0.0679], ["C", 0.8333, 0.8333, 0.0679], ["C", 0.6667, 1.0, 0.0679], ["C", 0.8333, 0.3333, 0.0679], ["C", 0.0, 0.6667, 0.0679], ["C", 0.0, 0.1667, 0.0679], ["Si", 0.1667, 0.5, 0.1089], ["Si", 0.3333, 0.8333, 0.1089], ["Si", 0.1667, 1.0, 0.1089], ["Si", 0.3333, 0.3333, 0.1089], ["Si", 0.5, 0.6667, 0.1089], ["Si", 0.5, 0.1667, 0.1089], ["Si", 0.6667, 0.5, 0.1089], ["Si", 0.8333, 0.8333, 0.1089], ["Si", 0.6667, 1.0, 0.1089], ["Si", 0.8333, 0.3333, 0.1089], ["Si", 0.0, 0.6667, 0.1089], ["Si", 0.0, 0.1667, 0.1089], ["C", 0.1667, 0.6667, 0.1225], ["C", 0.3333, 0.0, 0.1225], ["C", 0.1667, 0.1667, 0.1225], ["C", 0.3333, 0.5, 0.1225], ["C", 0.5, 0.8333, 0.1225], ["C", 0.5, 0.3333, 0.1225], ["C", 0.6667, 0.6667, 0.1225], ["C", 0.8333, 0.0, 0.1225], ["C", 0.6667, 0.1667, 0.1225], ["C", 0.8333, 0.5, 0.1225], ["C", 0.0, 0.8333, 0.1225], ["C", 0.0, 0.3333, 0.1225], ["Si", 0.1667, 0.6667, 0.1633], ["Si", 0.3333, 0.0, 0.1633], ["Si", 0.1667, 0.1667, 0.1633], ["Si", 0.3333, 0.5, 0.1633], ["Si", 0.5, 0.8333, 0.1633], ["Si", 0.5, 0.3333, 0.1633], ["Si", 0.6667, 0.6667, 0.1633], ["Si", 0.8333, 0.0, 0.1633], ["Si", 0.6667, 0.1667, 0.1633], ["Si", 0.8333, 0.5, 0.1633], ["Si", 0.0, 0.8333, 0.1633], ["Si", 0.0, 0.3333, 0.1633], ["C", 1.0, 0.5, 0.1768], ["C", 0.1667, 0.8333, 0.1768], ["C", 0.0, 0.0, 0.1768], ["C", 0.1667, 0.3333, 0.1768], ["C", 0.3333, 0.6667, 0.1768], ["C", 0.3333, 0.1667, 0.1768], ["C", 0.5, 0.5, 0.1768], ["C", 0.6667, 0.8333, 0.1768], ["C", 0.5, 1.0, 0.1768], ["C", 0.6667, 0.3333, 0.1768], ["C", 0.8333, 0.6667, 0.1768], ["C", 0.8333, 0.1667, 0.1768], ["Si", 1.0, 0.5, 0.2177], ["Si", 0.1667, 0.8333, 0.2177], ["Si", 0.0, 0.0, 0.2177], ["Si", 0.1667, 0.3333, 0.2177], ["Si", 0.3333, 0.6667, 0.2177], ["Si", 0.3333, 0.1667, 0.2177], ["Si", 0.5, 0.5, 0.2177], ["Si", 0.6667, 0.8333, 0.2177], ["Si", 0.5, 1.0, 0.2177], ["Si", 0.6667, 0.3333, 0.2177], ["Si", 0.8333, 0.6667, 0.2177], ["Si", 0.8333, 0.1667, 0.2177], ["C", 0.1667, 0.6667, 0.2314], ["C", 0.3333, 0.0, 0.2314], ["C", 0.1667, 0.1667, 0.2314], ["C", 0.3333, 0.5, 0.2314], ["C", 0.5, 0.8333, 0.2314], ["C", 0.5, 0.3333, 0.2314], ["C", 0.6667, 0.6667, 0.2314], ["C", 0.8333, 0.0, 0.2314], ["C", 0.6667, 0.1667, 0.2314], ["C", 0.8333, 0.5, 0.2314], ["C", 0.0, 0.8333, 0.2314], ["C", 0.0, 0.3333, 0.2314], ["H", 0.1667, 0.6667, 0.2545], ["H", 0.3333, 0.0, 0.2545], ["H", 0.1667, 0.1667, 0.2545], ["H", 0.3333, 0.5, 0.2545], ["H", 0.5, 0.8333, 0.2545], ["H", 0.5, 0.3333, 0.2545], ["H", 0.6667, 0.6667, 0.2545], ["H", 0.8333, 0.0, 0.2545], ["H", 0.6667, 0.1667, 0.2545], ["H", 0.8333, 0.5, 0.2545], ["H", 0.0, 0.8333, 0.2545], ["H", 0.0, 0.3333, 0.2545], ["O", 0.1198, 0.2643, 0.7509], ["O", 0.4451, 0.7068, 0.885], ["Ca", 0.2064, 0.6572, 0.8713], ["Ca", 0.1906, 0.6991, 0.6577], ["O", 0.2275, 0.8772, 0.8587], ["Ca", 0.3567, 0.8255, 0.7849], ["Ti", 0.669, 0.1689, 0.9376], ["O", 0.9441, 0.126, 0.8521], ["O", 0.8036, 0.1021, 0.7267], ["O", 0.0672, 0.9477, 0.811], ["O", 0.903, 0.4569, 0.6988], ["Ti", 0.9806, 0.111, 0.7161], ["O", 0.7328, 0.6509, 0.669], ["O", 0.0065, 0.5189, 0.6296], ["O", 0.6958, 0.1621, 0.6811], ["O", 0.6766, 0.3191, 0.9638], ["O", 0.9877, 0.9992, 0.6277], ["O", 0.6109, 0.4224, 0.8095], ["O", 0.3087, 0.6715, 0.9658], ["Ca", 0.5945, 0.5452, 0.7663], ["O", 0.9157, 0.9649, 0.7487], ["O", 0.3115, 0.8473, 0.9165], ["O", 0.7133, 0.0474, 0.9106], ["O", 0.6446, 0.7694, 0.759], ["O", 0.5838, 0.8608, 0.698], ["Ca", 0.9577, 0.8146, 0.6539], ["O", 0.0003, 0.4358, 0.8603], ["Ca", 0.9099, 0.2759, 0.8188], ["Ca", 0.3168, 0.3375, 0.7214], ["Ti", 0.6393, 0.5225, 0.8425], ["O", 0.1876, 0.0864, 0.7152], ["O", 0.3007, 0.6079, 0.7594], ["O", 0.1543, 0.8405, 0.6286], ["Ca", 0.145, 0.0494, 0.766], ["Ti", 0.7238, 0.396, 0.7112], ["O", 0.7508, 0.5442, 0.7343], ["O", 0.3287, 0.1583, 0.9654], ["O", 0.6371, 0.2306, 0.7339], ["Ca", 0.0568, 0.8667, 0.8912], ["Ca", 0.5491, 0.2193, 0.7778], ["O", 0.0228, 0.0222, 0.9651], ["O", 0.777, 0.0577, 0.7927], ["Ti", 0.1523, 0.4201, 0.7735], ["Ti", 0.8213, 0.3751, 0.8751], ["O", 0.3377, 0.6677, 0.6287], ["Ca", 0.8159, 0.932, 0.9405], ["Ca", 0.1543, 0.1703, 0.6551], ["O", 0.1612, 0.3615, 0.8108], ["O", 0.0866, 0.2016, 0.9126], ["Ca", 0.7954, 0.5279, 0.9353], ["Ti", 0.5118, 0.7091, 0.8499], ["Ca", 0.4436, 0.6373, 0.9345], ["Ti", 0.1697, 0.1606, 0.9425], ["Ti", 0.2278, 0.9373, 0.7129], ["Ti", 0.1593, 0.6731, 0.9372], ["Ca", 0.7615, 0.759, 0.7144], ["Ca", 0.3535, 0.3285, 0.8119], ["Ca", 0.0147, 0.3434, 0.9357], ["O", 0.4858, 0.5819, 0.7153], ["Ti", 0.7363, 0.9685, 0.7586], ["O", 0.0903, 0.2685, 0.6928], ["Ca", 0.9558, 0.3413, 0.6613], ["O", 0.6938, 0.7046, 0.8322], ["O", 0.1759, 0.3199, 0.9649], ["O", 0.8093, 0.3315, 0.9148], ["Ti", 0.2321, 0.003, 0.831], ["O", 0.502, 0.5005, 0.9623], ["O", 0.8383, 0.7044, 0.964], ["O", 0.3372, 0.1741, 0.6292], ["O", 0.0069, 0.5231, 0.9637], ["O", 0.4136, 0.0097, 0.6986], ["O", 0.6252, 0.8131, 0.9648], ["Ca", 0.0698, 0.6108, 0.7314], ["O", 0.9128, 0.9736, 0.6875], ["O", 0.8207, 0.159, 0.9634], ["O", 0.5762, 0.366, 0.6827], ["O", 0.8409, 0.1786, 0.6273], ["O", 0.4566, 0.4937, 0.8508], ["O", 0.7472, 0.5017, 0.8719], ["O", 0.0903, 0.791, 0.6921], ["O", 0.5066, 0.0222, 0.9648], ["O", 0.4038, 0.3098, 0.765], ["O", 0.1937, 0.5493, 0.9163], ["O", 0.2011, 0.8613, 0.749], ["Ti", 0.3419, 0.0008, 0.9387], ["O", 0.8555, 0.8933, 0.8934], ["Ca", 0.4924, 0.6687, 0.6602], ["Ca", 0.7395, 0.9962, 0.6567], ["O", 0.287, 0.6728, 0.7026], ["O", 0.0193, 0.665, 0.9127], ["O", 0.2163, 0.0447, 0.9189], ["O", 0.6731, 0.3522, 0.6278], ["O", 0.2672, 0.1689, 0.8483], ["Ca", 0.1656, 0.2962, 0.8661], ["Ca", 0.8538, 0.9308, 0.8189], ["Ca", 0.4977, 0.1425, 0.6559], ["O", 0.5064, 0.4985, 0.6287], ["O", 0.7122, 0.2163, 0.8553], ["O", 0.9978, 0.4381, 0.7742], ["O", 0.5097, 0.1302, 0.9162], ["O", 0.3679, 0.041, 0.803], ["O", 0.1577, 0.3405, 0.6293], ["Ca", 0.498, 0.9894, 0.8771], ["O", 0.6559, 0.9151, 0.8537], ["Ti", 0.439, 0.7177, 0.7256], ["O", 0.5318, 0.9306, 0.7495], ["Ti", 0.8053, 0.0167, 0.8785], ["Ti", 0.6042, 0.0571, 0.712], ["Ti", 0.6426, 0.4827, 0.6504], ["O", 0.1895, 0.8461, 0.9648], ["O", 0.5154, 0.9908, 0.6282], ["O", 0.6593, 0.8128, 0.6275], ["O", 0.3798, 0.7207, 0.8289]]}, "structure_after_r2scan": {"lattice_angstrom": [[9.228, 5.328, 0.0], [-9.228, 5.328, 0.0], [0.0, 0.0, 46.253]], "sites_fractional": [["Si", 0.0033, 0.5027, 0.5942], ["Si", 0.1678, 0.8345, 0.5934], ["Si", 0.9953, 0.0013, 0.5932], ["Si", 0.1635, 0.3349, 0.5944], ["Si", 0.334, 0.6666, 0.5927], ["Si", 0.3344, 0.1647, 0.5943], ["Si", 0.4954, 0.495, 0.5922], ["Si", 0.6644, 0.8309, 0.5929], ["Si", 0.5009, 0.9939, 0.5933], ["Si", 0.6653, 0.332, 0.5921], ["Si", 0.8324, 0.6657, 0.5839], ["Si", 0.8336, 0.1683, 0.5929], ["C", 0.1669, 0.6679, 0.5793], ["C", 0.3342, 0.9994, 0.5797], ["C", 0.1664, 0.1665, 0.5805], ["C", 0.3322, 0.4983, 0.5794], ["C", 0.5002, 0.8301, 0.5782], ["C", 0.4992, 0.3319, 0.5791], ["C", 0.6635, 0.663, 0.5787], ["C", 0.8304, 0.999, 0.579], ["C", 0.6657, 0.1667, 0.5793], ["C", 0.8338, 0.4987, 0.5792], ["C", 0.9994, 0.8347, 0.5791], ["C", 0.9996, 0.3356, 0.5792], ["Si", 0.1674, 0.6668, 0.5386], ["Si", 0.3338, 0.9997, 0.5388], ["Si", 0.1665, 0.167, 0.5391], ["Si", 0.3326, 0.499, 0.5385], ["Si", 0.5, 0.8332, 0.5382], ["Si", 0.4988, 0.3321, 0.5383], ["Si", 0.6652, 0.6661, 0.5371], ["Si", 0.8326, 0.0005, 0.5384], ["Si", 0.6659, 0.1663, 0.5385], ["Si", 0.8337, 0.4989, 0.5373], ["Si", 0.0007, 0.8344, 0.5374], ["Si", 0.0006, 0.3341, 0.5387], ["C", 0.1667, 0.5, 0.5246], ["C", 0.3333, 0.8333, 0.5246], ["C", 0.1667, 1.0, 0.5246], ["C", 0.3333, 0.3333, 0.5246], ["C", 0.5, 0.6667, 0.5246], ["C", 0.5, 0.1667, 0.5246], ["C", 0.6667, 0.5, 0.5246], ["C", 0.8333, 0.8333, 0.5246], ["C", 0.6667, 1.0, 0.5246], ["C", 0.8333, 0.3333, 0.5246], ["C", 0.0, 0.6667, 0.5246], ["C", 0.0, 0.1667, 0.5246], ["Si", 0.1667, 0.5, 0.4836], ["Si", 0.3333, 0.8333, 0.4836], ["Si", 0.1667, 1.0, 0.4836], ["Si", 0.3333, 0.3333, 0.4836], ["Si", 0.5, 0.6667, 0.4836], ["Si", 0.5, 0.1667, 0.4836], ["Si", 0.6667, 0.5, 0.4836], ["Si", 0.8333, 0.8333, 0.4836], ["Si", 0.6667, 1.0, 0.4836], ["Si", 0.8333, 0.3333, 0.4836], ["Si", 0.0, 0.6667, 0.4836], ["Si", 0.0, 0.1667, 0.4836], ["C", 0.1667, 0.6667, 0.47], ["C", 0.3333, 0.0, 0.47], ["C", 0.1667, 0.1667, 0.47], ["C", 0.3333, 0.5, 0.47], ["C", 0.5, 0.8333, 0.47], ["C", 0.5, 0.3333, 0.47], ["C", 0.6667, 0.6667, 0.47], ["C", 0.8333, 0.0, 0.47], ["C", 0.6667, 0.1667, 0.47], ["C", 0.8333, 0.5, 0.47], ["C", 0.0, 0.8333, 0.47], ["C", 0.0, 0.3333, 0.47], ["Si", 0.1667, 0.6667, 0.4292], ["Si", 0.3333, 0.0, 0.4292], ["Si", 0.1667, 0.1667, 0.4292], ["Si", 0.3333, 0.5, 0.4292], ["Si", 0.5, 0.8333, 0.4292], ["Si", 0.5, 0.3333, 0.4292], ["Si", 0.6667, 0.6667, 0.4292], ["Si", 0.8333, 0.0, 0.4292], ["Si", 0.6667, 0.1667, 0.4292], ["Si", 0.8333, 0.5, 0.4292], ["Si", 0.0, 0.8333, 0.4292], ["Si", 0.0, 0.3333, 0.4292], ["C", 1.0, 0.5, 0.4157], ["C", 0.1667, 0.8333, 0.4157], ["C", 0.0, 0.0, 0.4157], ["C", 0.1667, 0.3333, 0.4157], ["C", 0.3333, 0.6667, 0.4157], ["C", 0.3333, 0.1667, 0.4157], ["C", 0.5, 0.5, 0.4157], ["C", 0.6667, 0.8333, 0.4157], ["C", 0.5, 1.0, 0.4157], ["C", 0.6667, 0.3333, 0.4157], ["C", 0.8333, 0.6667, 0.4157], ["C", 0.8333, 0.1667, 0.4157], ["Si", 1.0, 0.5, 0.3747], ["Si", 0.1667, 0.8333, 0.3747], ["Si", 0.0, 0.0, 0.3747], ["Si", 0.1667, 0.3333, 0.3747], ["Si", 0.3333, 0.6667, 0.3747], ["Si", 0.3333, 0.1667, 0.3747], ["Si", 0.5, 0.5, 0.3747], ["Si", 0.6667, 0.8333, 0.3747], ["Si", 0.5, 1.0, 0.3747], ["Si", 0.6667, 0.3333, 0.3747], ["Si", 0.8333, 0.6667, 0.3747], ["Si", 0.8333, 0.1667, 0.3747], ["C", 0.1667, 0.6667, 0.3611], ["C", 0.3333, 0.0, 0.3611], ["C", 0.1667, 0.1667, 0.3611], ["C", 0.3333, 0.5, 0.3611], ["C", 0.5, 0.8333, 0.3611], ["C", 0.5, 0.3333, 0.3611], ["C", 0.6667, 0.6667, 0.3611], ["C", 0.8333, 0.0, 0.3611], ["C", 0.6667, 0.1667, 0.3611], ["C", 0.8333, 0.5, 0.3611], ["C", 0.0, 0.8333, 0.3611], ["C", 0.0, 0.3333, 0.3611], ["H", 0.1667, 0.6667, 0.338], ["H", 0.3333, 0.0, 0.338], ["H", 0.1667, 0.1667, 0.338], ["H", 0.3333, 0.5, 0.338], ["H", 0.5, 0.8333, 0.338], ["H", 0.5, 0.3333, 0.338], ["H", 0.6667, 0.6667, 0.338], ["H", 0.8333, 0.0, 0.338], ["H", 0.6667, 0.1667, 0.338], ["H", 0.8333, 0.5, 0.338], ["H", 0.0, 0.8333, 0.338], ["H", 0.0, 0.3333, 0.338], ["Si", 0.0005, 0.5045, 0.9995], ["Si", 0.1701, 0.8353, 0.0005], ["Si", 0.0043, 0.0031, 0.0013], ["Si", 0.1721, 0.3339, 0.0006], ["Si", 0.329, 0.6672, 0.0007], ["Si", 0.3366, 0.167, 0.0011], ["Si", 0.502, 0.5003, 0.9972], ["Si", 0.6559, 0.8262, 0.9992], ["Si", 0.5015, 0.001, 0.0013], ["Si", 0.6677, 0.3297, 0.9991], ["Si", 0.8323, 0.6726, 0.9986], ["Si", 0.8318, 0.1639, 0.9998], ["C", 0.164, 0.6672, 0.0144], ["C", 0.3351, 0.0008, 0.0142], ["C", 0.1698, 0.1678, 0.0146], ["C", 0.3356, 0.5018, 0.013], ["C", 0.4966, 0.8333, 0.0141], ["C", 0.5029, 0.334, 0.0125], ["C", 0.6652, 0.666, 0.0133], ["C", 0.8316, 0.9968, 0.0124], ["C", 0.6686, 0.1664, 0.0141], ["C", 0.8321, 0.5017, 0.012], ["C", 0.0024, 0.8352, 0.0131], ["C", 0.0011, 0.3342, 0.0119], ["Si", 0.1659, 0.6666, 0.0547], ["Si", 0.3336, 0.9999, 0.0548], ["Si", 0.1674, 0.1669, 0.0549], ["Si", 0.3343, 0.5005, 0.054], ["Si", 0.4993, 0.8331, 0.0546], ["Si", 0.501, 0.334, 0.0538], ["Si", 0.666, 0.666, 0.0538], ["Si", 0.8325, 0.9988, 0.054], ["Si", 0.667, 0.1667, 0.0546], ["Si", 0.8326, 0.5004, 0.0537], ["Si", 0.0002, 0.8333, 0.0542], ["Si", 0.0002, 0.3337, 0.0539], ["C", 0.1667, 0.5, 0.0679], ["C", 0.3333, 0.8333, 0.0679], ["C", 0.1667, 1.0, 0.0679], ["C", 0.3333, 0.3333, 0.0679], ["C", 0.5, 0.6667, 0.0679], ["C", 0.5, 0.1667, 0.0679], ["C", 0.6667, 0.5, 0.0679], ["C", 0.8333, 0.8333, 0.0679], ["C", 0.6667, 1.0, 0.0679], ["C", 0.8333, 0.3333, 0.0679], ["C", 0.0, 0.6667, 0.0679], ["C", 0.0, 0.1667, 0.0679], ["Si", 0.1667, 0.5, 0.1089], ["Si", 0.3333, 0.8333, 0.1089], ["Si", 0.1667, 1.0, 0.1089], ["Si", 0.3333, 0.3333, 0.1089], ["Si", 0.5, 0.6667, 0.1089], ["Si", 0.5, 0.1667, 0.1089], ["Si", 0.6667, 0.5, 0.1089], ["Si", 0.8333, 0.8333, 0.1089], ["Si", 0.6667, 1.0, 0.1089], ["Si", 0.8333, 0.3333, 0.1089], ["Si", 0.0, 0.6667, 0.1089], ["Si", 0.0, 0.1667, 0.1089], ["C", 0.1667, 0.6667, 0.1225], ["C", 0.3333, 0.0, 0.1225], ["C", 0.1667, 0.1667, 0.1225], ["C", 0.3333, 0.5, 0.1225], ["C", 0.5, 0.8333, 0.1225], ["C", 0.5, 0.3333, 0.1225], ["C", 0.6667, 0.6667, 0.1225], ["C", 0.8333, 0.0, 0.1225], ["C", 0.6667, 0.1667, 0.1225], ["C", 0.8333, 0.5, 0.1225], ["C", 0.0, 0.8333, 0.1225], ["C", 0.0, 0.3333, 0.1225], ["Si", 0.1667, 0.6667, 0.1633], ["Si", 0.3333, 0.0, 0.1633], ["Si", 0.1667, 0.1667, 0.1633], ["Si", 0.3333, 0.5, 0.1633], ["Si", 0.5, 0.8333, 0.1633], ["Si", 0.5, 0.3333, 0.1633], ["Si", 0.6667, 0.6667, 0.1633], ["Si", 0.8333, 0.0, 0.1633], ["Si", 0.6667, 0.1667, 0.1633], ["Si", 0.8333, 0.5, 0.1633], ["Si", 0.0, 0.8333, 0.1633], ["Si", 0.0, 0.3333, 0.1633], ["C", 1.0, 0.5, 0.1768], ["C", 0.1667, 0.8333, 0.1768], ["C", 0.0, 0.0, 0.1768], ["C", 0.1667, 0.3333, 0.1768], ["C", 0.3333, 0.6667, 0.1768], ["C", 0.3333, 0.1667, 0.1768], ["C", 0.5, 0.5, 0.1768], ["C", 0.6667, 0.8333, 0.1768], ["C", 0.5, 1.0, 0.1768], ["C", 0.6667, 0.3333, 0.1768], ["C", 0.8333, 0.6667, 0.1768], ["C", 0.8333, 0.1667, 0.1768], ["Si", 1.0, 0.5, 0.2177], ["Si", 0.1667, 0.8333, 0.2177], ["Si", 0.0, 0.0, 0.2177], ["Si", 0.1667, 0.3333, 0.2177], ["Si", 0.3333, 0.6667, 0.2177], ["Si", 0.3333, 0.1667, 0.2177], ["Si", 0.5, 0.5, 0.2177], ["Si", 0.6667, 0.8333, 0.2177], ["Si", 0.5, 1.0, 0.2177], ["Si", 0.6667, 0.3333, 0.2177], ["Si", 0.8333, 0.6667, 0.2177], ["Si", 0.8333, 0.1667, 0.2177], ["C", 0.1667, 0.6667, 0.2314], ["C", 0.3333, 0.0, 0.2314], ["C", 0.1667, 0.1667, 0.2314], ["C", 0.3333, 0.5, 0.2314], ["C", 0.5, 0.8333, 0.2314], ["C", 0.5, 0.3333, 0.2314], ["C", 0.6667, 0.6667, 0.2314], ["C", 0.8333, 0.0, 0.2314], ["C", 0.6667, 0.1667, 0.2314], ["C", 0.8333, 0.5, 0.2314], ["C", 0.0, 0.8333, 0.2314], ["C", 0.0, 0.3333, 0.2314], ["H", 0.1667, 0.6667, 0.2545], ["H", 0.3333, 0.0, 0.2545], ["H", 0.1667, 0.1667, 0.2545], ["H", 0.3333, 0.5, 0.2545], ["H", 0.5, 0.8333, 0.2545], ["H", 0.5, 0.3333, 0.2545], ["H", 0.6667, 0.6667, 0.2545], ["H", 0.8333, 0.0, 0.2545], ["H", 0.6667, 0.1667, 0.2545], ["H", 0.8333, 0.5, 0.2545], ["H", 0.0, 0.8333, 0.2545], ["H", 0.0, 0.3333, 0.2545], ["O", 0.124, 0.2232, 0.7509], ["O", 0.4282, 0.6797, 0.8822], ["Ca", 0.1901, 0.6282, 0.8728], ["Ca", 0.1855, 0.6869, 0.656], ["O", 0.2428, 0.8542, 0.8572], ["Ca", 0.3609, 0.7983, 0.7817], ["Ti", 0.6708, 0.1552, 0.939], ["O", 0.9404, 0.1039, 0.8534], ["O", 0.8091, 0.0774, 0.7282], ["O", 0.0445, 0.8802, 0.8126], ["O", 0.8994, 0.4434, 0.6982], ["Ti", 0.9856, 0.0851, 0.7171], ["O", 0.7441, 0.6201, 0.6669], ["O", 0.9999, 0.512, 0.6292], ["O", 0.7, 0.1397, 0.6814], ["O", 0.6764, 0.312, 0.9634], ["O", 0.9855, 0.9935, 0.6284], ["O", 0.6088, 0.377, 0.813], ["O", 0.3103, 0.6687, 0.966], ["Ca", 0.6271, 0.5479, 0.7744], ["O", 0.8956, 0.9142, 0.749], ["O", 0.3126, 0.8403, 0.9169], ["O", 0.7118, 0.0226, 0.9112], ["O", 0.6057, 0.7345, 0.7545], ["O", 0.5815, 0.8414, 0.7003], ["Ca", 0.9632, 0.8087, 0.6551], ["O", 0.9909, 0.4094, 0.8596], ["Ca", 0.909, 0.2446, 0.819], ["Ca", 0.34, 0.3073, 0.7231], ["Ti", 0.6289, 0.4872, 0.8433], ["O", 0.1879, 0.0542, 0.7181], ["O", 0.2884, 0.5697, 0.7553], ["O", 0.1525, 0.8359, 0.6282], ["Ca", 0.1146, 0.9774, 0.767], ["Ti", 0.7231, 0.3898, 0.7116], ["O", 0.7498, 0.5347, 0.7355], ["O", 0.3302, 0.1539, 0.9653], ["O", 0.6475, 0.2245, 0.7326], ["Ca", 0.0768, 0.865, 0.8901], ["Ca", 0.5508, 0.1908, 0.7757], ["O", 0.0204, 0.0193, 0.965], ["O", 0.7882, 0.0215, 0.7941], ["Ti", 0.1521, 0.3819, 0.7726], ["Ti", 0.8116, 0.3441, 0.8747], ["O", 0.3342, 0.6632, 0.6275], ["Ca", 0.8205, 0.878, 0.9406], ["Ca", 0.1631, 0.1705, 0.6535], ["O", 0.1636, 0.3298, 0.81], ["O", 0.0993, 0.2041, 0.9123], ["Ca", 0.8046, 0.5152, 0.9348], ["Ti", 0.5024, 0.6767, 0.8478], ["Ca", 0.4405, 0.6302, 0.9349], ["Ti", 0.1723, 0.1581, 0.9431], ["Ti", 0.2307, 0.9085, 0.7134], ["Ti", 0.1619, 0.6691, 0.9379], ["Ca", 0.7505, 0.7326, 0.7136], ["Ca", 0.3508, 0.2837, 0.8103], ["Ca", 0.0161, 0.3349, 0.9362], ["O", 0.471, 0.548, 0.7055], ["Ti", 0.7305, 0.94, 0.7594], ["O", 0.0757, 0.2364, 0.6925], ["Ca", 0.9546, 0.3328, 0.6608], ["O", 0.6764, 0.6608, 0.8263], ["O", 0.1779, 0.3162, 0.9651], ["O", 0.8104, 0.313, 0.9145], ["Ti", 0.2208, 0.9643, 0.8296], ["O", 0.5009, 0.4985, 0.9624], ["O", 0.8362, 0.6921, 0.9636], ["O", 0.3473, 0.1731, 0.6296], ["O", 0.0057, 0.5185, 0.9635], ["O", 0.4187, 0.9909, 0.7002], ["O", 0.6294, 0.8132, 0.9646], ["Ca", 0.0777, 0.5755, 0.7306], ["O", 0.9129, 0.9428, 0.6889], ["O", 0.8214, 0.1578, 0.9639], ["O", 0.5565, 0.3384, 0.6851], ["O", 0.8369, 0.1704, 0.6275], ["O", 0.4455, 0.4576, 0.8508], ["O", 0.7403, 0.4745, 0.8726], ["O", 0.0951, 0.777, 0.6907], ["O", 0.5069, 0.0171, 0.9653], ["O", 0.4402, 0.3262, 0.7652], ["O", 0.194, 0.542, 0.9175], ["O", 0.1952, 0.8181, 0.7487], ["Ti", 0.3455, 0.9987, 0.9389], ["O", 0.8639, 0.871, 0.8926], ["Ca", 0.484, 0.6638, 0.6581], ["Ca", 0.7629, 0.9892, 0.6572], ["O", 0.2827, 0.6524, 0.6997], ["O", 0.0242, 0.6592, 0.9117], ["O", 0.219, 0.041, 0.919], ["O", 0.67, 0.3489, 0.6283], ["O", 0.2389, 0.1215, 0.8473], ["Ca", 0.1675, 0.273, 0.8653], ["Ca", 0.85, 0.8969, 0.8235], ["Ca", 0.4977, 0.1223, 0.6573], ["O", 0.5019, 0.494, 0.6287], ["O", 0.7046, 0.1819, 0.8559], ["O", 0.9949, 0.3939, 0.7731], ["O", 0.5124, 0.1165, 0.9159], ["O", 0.3413, 0.0295, 0.7981], ["O", 0.1566, 0.3381, 0.6293], ["Ca", 0.4957, 0.9571, 0.8799], ["O", 0.6567, 0.8772, 0.8547], ["Ti", 0.4313, 0.6731, 0.7223], ["O", 0.5533, 0.9571, 0.7548], ["Ti", 0.8028, 0.991, 0.8799], ["Ti", 0.6118, 0.0404, 0.7131], ["Ti", 0.6167, 0.4517, 0.6524], ["O", 0.1899, 0.8421, 0.9648], ["O", 0.509, 0.9807, 0.6275], ["O", 0.6615, 0.8083, 0.6275], ["O", 0.3857, 0.6935, 0.8238]]}, "definitions": "The barrier for holes is the channel's valence edge less the insulator's, and that for electrons is the insulator's conduction edge less the channel's. By our own rule, the glass's valence edge passes over one filled level for every 20 anions, which in oxides usually puts it 0.2 to 0.7 eV under the highest, and with nitrogen can put it further. Its conduction edge passes over up to as many empty levels that are spread over fewer than ten atoms.", "run_times": ["r²SCAN and HSE06 on the channel's crystal (8 atoms): 8 s on 16 vCPUs (Intel Xeon).", "melt, quench and vibrations of the glass with PET-MAD, 6 runs (108 atoms): 1,828 to 1,943 s each on 4 vCPUs (AMD EPYC).", "r²SCAN relaxation of the glass in the DFT code, 6 runs (108 atoms): 170 to 753 s each on 16 vCPUs (AMD EPYC, Intel Xeon).", "levels of the glass in the DFT code, once with HSE06 and twice with dielectric-dependent PBE0, 6 runs (108 atoms): 351 to 775 s each on 16 vCPUs (AMD EPYC, Intel Xeon).", "melt and quench of the insulator on the channel with PET-MAD, 10 runs (281 atoms): 707 to 1,510 s each on 16 vCPUs (AMD EPYC, Intel Xeon).", "r²SCAN relaxation of the stack in the DFT code, 10 runs (377 atoms): 262 to 895 s each on 16 vCPUs (AMD EPYC, Intel Xeon)."]}